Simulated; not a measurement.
{"formula": "Ca2NiIn2", "space_group": "C2/m", "property": "Bader charges", "method": {"name": "r²SCAN, with Bader's analysis of the density", "program": "our DFT code", "known_error": "In our tests on over 100 crystals, our DFT code's and VASP's mean charges of an element differed by 0.01 e in the median, and by about 0.3 e at most, in perchlorates, where our DFT code's match a calculation with all the electrons."}, "notes": ["Sites are numbered by element in the order of the structure's list, and are given only where an element's atoms differ by 0.05 e or more.", "A Bader charge is not an oxidation state: in a salt it's usually smaller, and in an alloy it also counts how the atoms share the space.", "Our own script averages the atoms' charges, and gives any maximum of the density on a bond between two like atoms of a non-metal or metalloid to those atoms.", "Electrons between the atoms, as in an electride, count as an atom's unless the density has a maximum there."], "values": {"mean_charges_e": {"Ca": 1.35, "Ni": -0.96, "In": -0.86}, "charges_of_unlike_sites_e": {"In1": -0.49, "In2": -1.23}, "mean_basin_volumes_Å3": {"Ca": 15.8, "Ni": 23.3, "In": 35.4}}, "structure": {"cell": {"a": 11.441, "b": 4.179, "c": 11.57, "beta": 114.79}, "sites": [["Ca", "4i", 0.007, 0, 0.1646], ["Ca", "4i", 0.1952, 0, 0.623], ["Ni", "4i", 0.305, 0, 0.1732], ["In", "4i", 0.3202, 0, 0.9423], ["In", "4i", 0.4783, 0, 0.6182]], "relaxed_in": "r²SCAN", "starting_structure": "a calculated one from the Alexandria database"}, "ground_state": {"method": "r²SCAN", "program": "our DFT code", "energy_above_hull_meV_per_atom": 61, "magnetic_order": "none"}, "run_times": {"this_property": ["Our DFT code, r²SCAN single point with Bader charges (10 atoms, 400 k-points): 22 s on 16 vCPUs (AMD EPYC)."]}}